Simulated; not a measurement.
{"formula": "CsRbBi2O4", "space_group": "C2", "property": "relaxed structure and formation energy", "method": {"name": "r²SCAN", "program": "dft", "known_error": "On oxides and halides in our tests, it missed measured formation enthalpies by 0.07 eV per atom and volumes by 1% on average. Its competing phases and elements may have used any of our builds. Put on one zero, their energies agreed within 0.13 meV per atom in nine of ten, but about one magnetic run in fifty ended in another state."}, "notes": ["A learned potential took the relaxation's first steps, and DFT finished it. No distortion of lower symmetry was looked for, except any that an order of spins or orbitals brings, so the crystal may be unstable against one.", "The values with spin–orbit coupling rest on a further run, with no atom moved. All the others leave it out. In our tests on four compounds of Pb, formation energies lay 0.12 eV per atom below measured enthalpies on average without the coupling, and 0.03 below with it.", "The hull is built from a list of measured and predicted phases of these elements, in the same method. Most of those were relaxed by a learned potential and then loosely by DFT, which in a few left the potential's cell as it was.", "Without spin–orbit coupling, which lowers free atoms of Tl, Pb, Bi and Po, the cohesive energy is too high.", "A label such as Bi1 counts that element's sites, in the structure's order.", "The formation energy is relative to bcc Cs, bcc Rb, rhombohedral Bi and O₂ molecules.", "Our list of phases has no other structure of this formula, so none was compared."], "structure": {"cell": {"a": 8.221, "b": 8.997, "c": 5.979, "beta": 123.27}, "sites": [["Cs", "2a", 0, 0, 0], ["Rb", "2b", 0, 0.2758, 0.5], ["Bi", "2a", 0, 0.5484, 0], ["Bi", "2b", 0, 0.731, 0.5], ["O", "4c", 0.1772, 0.5845, 0.4588], ["O", "4c", 0.1791, 0.6956, 0.9634]], "relaxed_in": "r²SCAN", "before_relaxation": {"source": "a calculated one from the Open Quantum Materials Database", "space_group": "C2", "cell": {"a": 8.178, "b": 8.895, "c": 6.006, "beta": 123.35}, "sites": [["Cs", "2a", 0, 0, 0], ["Rb", "2b", 0, 0.2789, 0.5], ["Bi", "2a", 0, 0.5469, 0], ["Bi", "2b", 0, 0.733, 0.5], ["O", "4c", 0.1816, 0.5833, 0.4603], ["O", "4c", 0.1835, 0.6971, 0.9648]]}}, "values": {"formation_energy_eV_per_atom": -1.451, "energy_above_hull_meV_per_atom": 8, "cohesive_energy_eV_per_atom": 3.62, "band_gap_eV": 2.62, "gap_is_direct": true, "least_direct_gap_eV": 2.62, "density_g_per_cm3": 6.29, "volume_Å3_per_atom": 23.11, "magnetic_order": "none", "formation_energy_with_spin_orbit_eV_per_atom": -1.363, "band_gap_with_spin_orbit_eV": 2.52, "least_direct_gap_with_spin_orbit_eV": 2.52, "dimensions_of_bonding": 3, "is_polar": true, "nearest_neighbours_Å": {"Bi–O": 2.08, "Rb–O": 2.91, "Cs–O": 2.94}, "neighbours": {"Cs": "6 O (2 at 2.94, 2 at 3.08 and 2 at 3.17 Å)", "Rb": "6 O (2 at 2.91, 2 at 3.06 and 2 at 3.21 Å)", "Bi1": "4 O (2 at 2.08 and 2 at 2.32 Å) [BiO₄, all to one side, with angles of 79, 91, 101 and 164°]", "Bi2": "4 O (2 at 2.08 and 2 at 2.34 Å, the nearest two 101° apart) [BiO₄, all to one side, with angles of 78, 92, 101 and 164°]", "O1": "2 Bi at 2.08 and 2.32 Å (102° apart), 1 Cs at 2.94 Å and 2 Rb at 3.06 and 3.21 Å", "O2": "2 Bi at 2.08 and 2.34 Å (101° apart), 1 Rb at 2.91 Å and 2 Cs at 3.08 and 3.17 Å"}, "shortest_distances_of_other_pairs_Å": {"Bi–Bi": 3.41, "Cs–Bi": 3.85, "Rb–Bi": 3.87, "Cs–Rb": 3.89}, "lowest_mixture_of_other_formulas": [{"formula": "CsBiO2", "space_group": "C2/c", "share_of_atoms": 0.5, "formation_energy_eV_per_atom": -1.454, "structure_is_from": "the Materials Project"}, {"formula": "RbBiO2", "space_group": "C2/c", "share_of_atoms": 0.5, "formation_energy_eV_per_atom": -1.465, "structure_is_from": "the Materials Project"}], "energy_above_that_mixture_meV_per_atom": 8}, "notes_on_the_results": {"notes": ["Through its 4 O, each Bi shares edges with 2 Bi. That count leaves out Cs and Rb.", "No moments survive from a start with parallel spins.", "The band gap is direct, at a point near k = (0.05, 1, 0.05). Here k is in the reciprocal axes of the conventional cell.", "Without spin–orbit coupling, a wide gap in r²SCAN of an oxide of Bi is typically within about 10% of the measured edge of absorption."]}, "run_times": {"relaxation_and_ground_state": ["The learned potential PET-MAD, first guess at the structure, which DFT may not use (8 atoms): 16 s on 4 vCPUs (AMD EPYC).", "r²SCAN single point, 3 runs (8 atoms): from 10 s (36 k-points) to 38 s (252 k-points) on 4 vCPUs (Intel Xeon), summing to 68 s.", "r²SCAN relaxation (8 atoms, 60 k-points, 8 steps): 46 s on 4 vCPUs (Intel Xeon).", "r²SCAN single point with band energies, 3 runs (8 atoms, 60 k-points): from 17 s (bands at 26 k-points) to 36 s (bands at 116 k-points) on 4 vCPUs (Intel Xeon), summing to 72 s.", "r²SCAN+SOC single point with band energies (8 atoms, 36 k-points, bands at 14 k-points): 7 s on 16 vCPUs (AMD EPYC).", "Together these used 15 vCPU-minutes."]}}